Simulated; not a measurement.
{"formula": "Sc3Ir2In3", "space_group": "P-62m", "property": "plasma frequency and Fermi velocity", "method": {"name": "r²SCAN", "program": "The DFT code and BoltzTraP2 26.3.1", "known_error": "In our tests on 28 metals, its plasma frequencies missed the measured ones by 13% in the median and were mostly too high, most of all in the magnets Fe and FeSn, at 1.7 and 2.6 times the measured."}, "notes": ["BoltzTraP2 interpolated the bands from 756 irreducible k-points. The sums over the Fermi surface are at 300 K, without spin–orbit coupling. The plasma frequency is Drude's, unscreened. All electrons are taken to have one mean free path λ, which isn't calculated. Correlations that make electrons heavier are left out."], "structure": {"cell": {"a": 7.499, "c": 3.241}, "sites": [["Sc", "3f", 0.4216, 0, 0], ["Ir", "2d", "1/3", "2/3", 0.5], ["In", "3g", 0.7655, 0, 0.5]], "relaxed_in": "r²SCAN", "starting_structure": "a calculated one from the Alexandria database"}, "values": {"plasma_frequency_eV": 4.69, "rms_fermi_velocity_1e5_m_per_s": 5.32, "resistivity_times_mean_free_path_1e-16_ohm_m2": 12.6, "lowest_plasma_frequency_eV": 4.09, "highest_plasma_frequency_eV": 5.7, "resistivity_times_mean_free_path_along_best_axis_1e-16_ohm_m2": 9.36, "resistivity_times_mean_free_path_along_worst_axis_1e-16_ohm_m2": 15.2}, "ground_state": {"method": "r²SCAN", "program": "dft", "energy_above_hull_meV_per_atom": 12, "magnetic_order": "none"}, "notes_on_the_results": {"notes": ["The plasma frequency is 4.09 eV in the ab plane and 5.70 along c, with a root mean square of 4.69. On their own k-mesh, these sums have 0.59 states per eV and atom at the Fermi level.", "The resistivity times λ is 15.2 × 10⁻¹⁶ Ω m² in the ab plane and 9.36 along c, with a harmonic mean of 12.6."]}, "run_times": {"this_property": ["r²SCAN single point with band energies, 2 runs (8 atoms, 324 k-points): 19 s (bands at 64 k-points) and 36 s (bands at 132 k-points) on 4 vCPUs (AMD EPYC).", "r²SCAN single point with band energies, 5 runs (8 atoms, 324 k-points): from 21 s (bands at 320 k-points) to 34 s (bands at 756 k-points) on 16 vCPUs (AMD EPYC), summing to 2.1 min.", "BoltzTraP2, band interpolation and Boltzmann transport, 4 runs (8 atoms, 4 bands): from 7 s (64 irreducible k-points) to 14 s (756 irreducible k-points) on 4 vCPUs (AMD EPYC), summing to 37 s.", "Together these used 39 vCPU-minutes."]}}